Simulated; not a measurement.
{"layers_of": "N(CH3)2", "formula": "C2H6N", "series": "Only the coverage changes.", "face": "Mo(111)", "about": "Part of a network of reactions for the thermal atomic layer deposition of Mo on itself. The slab was cut from the crystal at rev-vdW-DF2's lattice (a = 3.149 Å), and is 9.7 Å thick, with its lowest 50% of atoms held. In rev-vdW-DF2 its surface energy is 8% above that of the lowest face that was tried, (110). In rev-vdW-DF2's tests of this slab with Cl, CO and an adatom, a finer k-mesh than the energies' moved an energy of adsorption by up to 0.03 eV (1.5%), a wider cell (where the site was the same) by 0.010 eV (0.6%), and more held layers by 0.06 eV (3.7%), where the percentages are of those energies' mean size.", "method": "Plane-wave PAW DFT in our DFT code. rev-vdW-DF2 made the structures and vibrations, from starts that learned potentials proposed, and r²SCAN+rVV10, optB88-vdW and RPBE are single points on those structures. optB88-vdW is close kin to rev-vdW-DF2, so their agreement shows little. RPBE has no dispersion, so it binds large fragments too weakly, to the slab and to each other. A star marks what is adsorbed. Energies are electronic, with no zero-point energy unless they say so. PET-MAD ran with D3 dispersion. The slab is Mo84, with its lowest 42 atoms held, in a cell of 1.20 nm² by 27.5 Å, with a dipole correction. Its k-mesh is 2×2 shifted for structures and 3×3 shifted for energies, which are extrapolated from a Gaussian smearing of 0.2 eV. Each energy had a search for lower electronic states. rev-vdW-DF2's also tested for a magnet, and the other methods have spin only where it found one. Each layer is the lowest that was found with every copy whole and touching the slab, and with no atom of the slab over about 1.8 Å from its site. It has to repeat with the cell, so an order that doesn't fit is missed. Copies may not come within bonding distance, of about 1.25 single bonds, except by metal, Si or B atoms, or as bare P. Nothing here tests a layer against breaking up, or against a compound of the film.", "known_errors": ["Against 9 binding energies of H, O and small molecules on Ru, Rh and Ir, derived from measurements, the mean absolute error was 0.33 eV (29% of the mean size) in rev-vdW-DF2, 0.49 (43%) in r²SCAN+rVV10, 0.33 (29%) in optB88-vdW and 0.29 (25%) in RPBE. In rev-vdW-DF2, all of them were too strong. RPBE's error is mostly that of NH₃ and two alkanes, which it binds too weakly or not at all. In rev-vdW-DF2, 7 differences between them of over 0.2 eV (0.61 on average) were 25% off, and 100% had the right sign. So rev-vdW-DF2 missed our pass mark (0.2 eV and 25%, with differences under 50% off and 85% right in sign). Trends between faces are barely tested. No measured case had a halogen, a precursor or a large ligand, or was on Mo or a compound.", "Against the 7 densest layers seen in vacuum on Ru and Rh, the mean absolute error was 0.10 of a layer (17% of the mean size) in rev-vdW-DF2, 0.14 (23%) in r²SCAN+rVV10, 0.10 (17%) in optB88-vdW and 0.08 (14%) in RPBE. Ours end where one more molecule binds by under 30 kT, partly at assumed temperatures, and Cl's and Br's were 56% and 31% too dense in rev-vdW-DF2, though slow sticking may limit the measured ones. Against 2 measured falls of binding with coverage on Ru, the mean absolute error was 0.18 eV (41% of the mean size) in rev-vdW-DF2, 0.15 (34%) in r²SCAN+rVV10, 0.18 (40%) in optB88-vdW and 0.07 (16%) in RPBE. So rev-vdW-DF2 met our pass mark (20% in the layers, and 0.2 eV and 50% in the falls). No measured case was of a large ligand, or on Mo or a compound.", "For 42 random fragments and faces, a search twice as long from another seed differed by 0.010 eV a copy on average over 216 counts (4% of their mean change with coverage), and 0.24 at worst, where no atom of the slab had moved by over 0.8 Å. Where one had, it was 0.037 eV a copy on average over 69 counts (11% of their mean change with coverage), and 0.23 at worst.", "In 54 random cases with no spin in the narrower cells, VASP's r²SCAN+rVV10 gave the changes in a copy's mean energy with coverage within 0.011 eV of this program's on average (2.4% of their mean size), and 0.05 eV at worst."], "search": "At each count the learned potential PET-MAD began 48 to 96 relaxations, of ordered and random arrangements and of changes to the lowest. Another learned potential also ranked the lowest, with short anneals. DFT relaxed up to 4 of each count, and a lower one may exist.", "reaction": "2 CH4(g) + NH3(g) → N(CH3)2* + 2.5 H2(g)", "how_to_read": "A further copy's energy is the mean for those added since the row before. Structures have z from the clean slab's highest atom, and leave out H. Distances between copies leave out H.", "clean_face_in_rev-vdW-DF2": {"sides_Å": [[11.78, 0.0], [-5.89, 10.2]], "repeats_of_its_smallest_cell": 7, "work_function_eV": 4.27, "highest_atoms_Å": "Mo 2.52 6.31 -1.44; Mo 5.88 3.40 -1.44; Mo 9.25 0.48 -1.44; Mo -1.69 4.86 -1.44; Mo 1.68 1.94 -1.44; Mo -0.85 9.23 -1.44; Mo 6.72 7.77 -1.44; Mo -0.01 6.80 -0.72; Mo 3.36 3.88 -0.72; Mo 6.73 0.97 -0.72; Mo 7.57 5.34 -0.72; Mo -0.85 2.43 -0.72; Mo -3.37 9.71 -0.72; Mo 4.20 8.26 -0.72; Mo 1.67 8.74 0.00; Mo 5.04 5.83 0.00; Mo 8.41 2.91 0.00; Mo -2.53 7.28 0.00; Mo 0.83 4.37 0.00; Mo 4.20 1.45 0.00; Mo -0.01 0.00 0.00"}, "layers": [{"copies": 1, "per_nm²": 0.8, "each_further_copy_eV": {"rev-vdW-DF2": 0.53, "r²SCAN+rVV10": 0.58, "optB88-vdW": 0.47, "RPBE": 1.78, "range": "1.31 eV, 156% of their mean size (0.11 eV without RPBE)", "signs": "agree"}, "in_rev-vdW-DF2": {"copies_by_their_bonds": {"N to 2 Mo": 1}, "bonds_to_the_slab_Å": {"N–Mo": "2.20"}, "mean_bader_charge_e": -0.59, "work_function_eV": 3.86, "largest_move_of_a_slab_atom_Å": 0.1, "structure_Å": "C 10.23 1.37 2.22; N 10.15 2.59 1.40; C 10.72 3.70 2.18"}}, {"copies": 2, "per_nm²": 1.7, "each_further_copy_eV": {"rev-vdW-DF2": 0.49, "r²SCAN+rVV10": 0.55, "optB88-vdW": 0.43, "RPBE": 1.81, "range": "1.38 eV, 168% of their mean size (0.12 eV without RPBE)", "signs": "agree"}, "mean_of_all_copies_eV": {"rev-vdW-DF2": 0.51, "r²SCAN+rVV10": 0.56, "optB88-vdW": 0.45, "RPBE": 1.8}, "in_rev-vdW-DF2": {"copies_by_their_bonds": {"N to 2 Mo": 2}, "bonds_to_the_slab_Å": {"N–Mo": "2.20 to 2.21"}, "to_the_nearest_other_copy_Å": "3.86", "mean_bader_charge_e": -0.6, "work_function_eV": 3.54, "largest_move_of_a_slab_atom_Å": 0.14, "structure_Å": "C -1.46 1.30 2.21; N -1.60 2.53 1.43; C -1.06 3.64 2.22; C 7.30 6.59 2.21; N 6.77 5.48 1.41; C 6.82 4.26 2.23"}}, {"copies": 3, "per_nm²": 2.5, "each_further_copy_eV": {"rev-vdW-DF2": 0.47, "r²SCAN+rVV10": 0.52, "optB88-vdW": 0.39, "RPBE": 1.86, "range": "1.47 eV, 181% of their mean size (0.13 eV without RPBE)", "signs": "agree"}, "mean_of_all_copies_eV": {"rev-vdW-DF2": 0.5, "r²SCAN+rVV10": 0.55, "optB88-vdW": 0.43, "RPBE": 1.82}, "in_rev-vdW-DF2": {"copies_by_their_bonds": {"N to 2 Mo": 3}, "bonds_to_the_slab_Å": {"N–Mo": "2.20 to 2.21"}, "to_the_nearest_other_copy_Å": "3.80 to 3.84", "mean_bader_charge_e": -0.61, "work_function_eV": 3.26, "largest_move_of_a_slab_atom_Å": 0.14, "structure_Å": "C 1.28 6.82 2.19; N 0.27 6.09 1.43; C -0.93 5.96 2.25; C -2.15 9.64 2.24; N -3.17 8.97 1.43; C -4.39 8.86 2.24; C 0.40 2.31 2.26; N -0.64 1.69 1.43; C -1.89 1.69 2.19"}}, {"copies": 4, "per_nm²": 3.3, "each_further_copy_eV": {"rev-vdW-DF2": 0.84, "r²SCAN+rVV10": 0.9, "optB88-vdW": 0.76, "RPBE": 2.3, "range": "1.54 eV, 128% of their mean size (0.14 eV without RPBE)", "signs": "agree"}, "mean_of_all_copies_eV": {"rev-vdW-DF2": 0.58, "r²SCAN+rVV10": 0.63, "optB88-vdW": 0.51, "RPBE": 1.94}, "in_rev-vdW-DF2": {"copies_by_their_bonds": {"N to 2 Mo": 4}, "bonds_to_the_slab_Å": {"N–Mo": "2.19 to 2.25"}, "to_the_nearest_other_copy_Å": "3.24 to 3.84", "mean_bader_charge_e": -0.62, "work_function_eV": 3.02, "largest_move_of_a_slab_atom_Å": 0.18, "structure_Å": "C 6.55 0.11 2.26; N 6.10 1.24 1.45; C 6.42 2.46 2.19; C -1.52 1.45 2.26; N -1.61 2.66 1.44; C -1.16 3.80 2.25; C -4.65 8.76 2.08; N -3.36 8.78 1.42; C -2.34 9.11 2.42; C 2.57 2.85 2.27; N 2.58 4.05 1.44; C 3.16 5.15 2.23"}}, {"copies": 5, "per_nm²": 4.2, "each_further_copy_eV": {"rev-vdW-DF2": 1.01, "r²SCAN+rVV10": 1.16, "optB88-vdW": 0.89, "RPBE": 2.42, "range": "1.53 eV, 112% of their mean size (0.27 eV without RPBE)", "signs": "agree"}, "mean_of_all_copies_eV": {"rev-vdW-DF2": 0.67, "r²SCAN+rVV10": 0.74, "optB88-vdW": 0.59, "RPBE": 2.04}, "in_rev-vdW-DF2": {"copies_by_their_bonds": {"N to 2 Mo": 4, "N to 1 Mo": 1}, "bonds_to_the_slab_Å": {"N–Mo": "2.00 to 2.23"}, "to_the_nearest_other_copy_Å": "3.15 to 3.49", "mean_bader_charge_e": -0.59, "work_function_eV": 2.96, "largest_move_of_a_slab_atom_Å": 0.17, "structure_Å": "C -1.44 1.17 2.09; N -1.54 2.46 1.42; C -0.83 3.43 2.24; C 2.72 2.77 2.18; N 2.60 4.01 1.43; C 3.01 5.11 2.31; C -1.96 9.45 2.28; N -3.06 8.98 1.43; C -4.27 8.96 2.25; C 1.34 10.54 2.86; N 1.49 9.34 2.08; C 1.42 8.15 2.92; C 6.59 4.29 2.26; N 7.76 4.60 1.44; C 8.59 5.51 2.21"}}, {"copies": 6, "per_nm²": 5.0, "each_further_copy_eV": {"rev-vdW-DF2": 1.41, "r²SCAN+rVV10": 1.43, "optB88-vdW": 1.32, "RPBE": 3.32, "range": "2.00 eV, 107% of their mean size (0.11 eV without RPBE)", "signs": "agree"}, "mean_of_all_copies_eV": {"rev-vdW-DF2": 0.79, "r²SCAN+rVV10": 0.85, "optB88-vdW": 0.71, "RPBE": 2.25}, "in_rev-vdW-DF2": {"copies_by_their_bonds": {"N to 2 Mo": 4, "N to 1 Mo": 1, "C to 1 Mo; N to 2 Mo": 1}, "bonds_to_the_slab_Å": {"C–Mo": "2.64", "N–Mo": "2.03 to 2.31"}, "to_the_nearest_other_copy_Å": "3.13 to 3.14", "mean_bader_charge_e": -0.59, "work_function_eV": 2.89, "largest_move_of_a_slab_atom_Å": 0.28, "structure_Å": "C 2.68 2.60 2.16; N 2.49 3.84 1.44; C 2.56 4.94 2.40; C -0.99 1.36 2.11; N -1.40 2.58 1.43; C -0.79 3.68 2.16; C -1.00 7.13 2.97; N -2.07 7.71 2.18; C -2.92 8.52 3.05; C 5.79 7.91 2.23; N 4.57 7.62 1.47; C 3.45 7.94 2.36; C 1.77 11.01 2.35; N 0.85 10.40 1.39; C -0.46 10.41 2.01; C 6.12 4.09 2.04; N 7.45 4.39 1.51; C 8.18 4.98 2.64"}}, {"copies": 7, "per_nm²": 5.8, "each_further_copy_eV": {"rev-vdW-DF2": 2.65, "r²SCAN+rVV10": 2.82, "optB88-vdW": 2.49, "RPBE": 4.12, "range": "1.63 eV, 54% of their mean size (0.33 eV without RPBE)", "signs": "agree"}, "mean_of_all_copies_eV": {"rev-vdW-DF2": 1.06, "r²SCAN+rVV10": 1.14, "optB88-vdW": 0.97, "RPBE": 2.52}, "in_rev-vdW-DF2": {"copies_by_their_bonds": {"N to 1 Mo": 3, "N to 2 Mo": 2, "H to 1 Mo; N to 1 Mo": 1, "C to 1 Mo; H to 1 Mo; N to 2 Mo": 1}, "bonds_to_the_slab_Å": {"C–Mo": "2.48", "H–Mo": "2.02 to 2.08", "N–Mo": "2.02 to 2.24"}, "to_the_nearest_other_copy_Å": "3.04 to 3.15", "mean_bader_charge_e": -0.52, "work_function_eV": 3.0, "largest_move_of_a_slab_atom_Å": 0.23, "structure_Å": "C 3.40 3.63 2.09; N 3.74 2.24 2.09; C 3.83 1.81 3.48; C -1.28 5.79 2.12; N -0.01 5.91 1.43; C 1.00 6.20 2.45; C -4.20 9.26 2.21; N -3.06 8.95 1.36; C -1.80 9.17 2.06; C 6.75 3.01 2.83; N 8.07 2.99 2.23; C 9.04 3.09 3.31; C 7.22 6.16 2.46; N 5.82 6.09 2.08; C 4.99 6.12 3.28; C 2.99 8.49 2.96; N 1.96 9.10 2.16; C 1.13 9.94 3.00; C 0.50 2.39 2.20; N -0.46 1.66 1.38; C -1.29 0.71 2.09"}}, {"copies": 8, "per_nm²": 6.7, "each_further_copy_eV": {"rev-vdW-DF2": 4.07, "r²SCAN+rVV10": 4.24, "optB88-vdW": 4.06, "RPBE": 6.34, "range": "2.28 eV, 49% of their mean size (0.18 eV without RPBE)", "signs": "agree"}, "mean_of_all_copies_eV": {"rev-vdW-DF2": 1.43, "r²SCAN+rVV10": 1.52, "optB88-vdW": 1.35, "RPBE": 2.99}, "in_rev-vdW-DF2": {"copies_by_their_bonds": {"N to 1 Mo": 3, "H to 1 Mo; N to 1 Mo": 2, "C to 1 Mo; H to 1 Mo; N to 2 Mo": 2, "N to 2 Mo": 1}, "bonds_to_the_slab_Å": {"C–Mo": "2.42 to 2.62", "H–Mo": "1.98 to 2.16", "N–Mo": "2.03 to 2.22"}, "to_the_nearest_other_copy_Å": "2.86 to 3.01", "mean_bader_charge_e": -0.51, "work_function_eV": 3.12, "largest_move_of_a_slab_atom_Å": 0.3, "structure_Å": "C 5.49 5.98 3.46; N 5.87 5.84 2.06; C 7.29 5.79 1.95; C -0.18 7.72 2.34; N -0.95 6.92 1.40; C -1.46 5.77 2.13; C -1.25 0.76 1.94; N -0.25 1.59 1.33; C 0.91 1.85 2.19; C 7.20 2.92 2.87; N 8.49 3.00 2.21; C 9.50 3.15 3.23; C 4.75 1.08 3.58; N 4.38 1.63 2.29; C 3.81 2.93 2.60; C 2.64 5.82 2.04; N 1.52 4.94 2.07; C 1.17 4.68 3.47; C -2.76 9.17 2.55; N -3.58 8.87 1.40; C -4.91 8.76 1.96; C 1.74 9.95 2.95; N 2.52 9.05 2.13; C 3.50 8.44 2.98"}}, {"copies": 9, "per_nm²": 7.5, "each_further_copy_eV": {"rev-vdW-DF2": 6.11, "r²SCAN+rVV10": 6.25, "optB88-vdW": 6.25, "RPBE": 8.35, "range": "2.24 eV, 33% of their mean size (0.14 eV without RPBE)", "signs": "agree"}, "mean_of_all_copies_eV": {"rev-vdW-DF2": 1.95, "r²SCAN+rVV10": 2.05, "optB88-vdW": 1.9, "RPBE": 3.59}, "in_rev-vdW-DF2": {"copies_by_their_bonds": {"N to 1 Mo": 3, "C to 1 Mo; H to 1 Mo; H to 2 Mo; N to 1 Mo": 1, "N to 2 Mo": 1, "C to 1 Mo; H to 1 Mo; N to 2 Mo": 1, "C to 1 Mo; H to 1 Mo; N to 1 Mo": 1, "C to 1 Mo (×2); H to 1 Mo (×2); N to 2 Mo": 1, "H to 1 Mo; N to 1 Mo": 1}, "bonds_to_the_slab_Å": {"C–Mo": "2.36 to 2.60", "H–Mo": "1.91 to 2.13", "N–Mo": "2.04 to 2.25"}, "to_the_nearest_other_copy_Å": "2.64 to 2.88", "mean_bader_charge_e": -0.51, "work_function_eV": 3.12, "largest_move_of_a_slab_atom_Å": 0.5, "structure_Å": "C 8.82 2.23 3.61; N 8.11 2.65 2.41; C 7.03 3.43 2.96; C -0.68 2.14 1.76; N -0.41 0.82 2.05; C -0.36 0.47 3.46; C 1.13 9.70 3.59; N 0.86 8.71 2.55; C 0.33 7.60 3.29; C 2.40 1.95 2.92; N 3.49 1.45 2.12; C 4.52 1.03 3.04; C -2.31 5.27 2.19; N -3.40 5.89 1.43; C -4.26 6.47 2.45; C 3.82 8.08 2.38; N 3.43 8.85 1.21; C 3.01 10.17 1.55; C 1.97 5.32 2.31; N 0.66 4.75 2.25; C 0.22 4.47 3.61; C -1.92 8.59 1.90; N -3.11 8.87 1.18; C -4.23 9.25 1.97; C 4.45 3.90 1.89; N 4.84 5.26 2.07; C 4.85 5.63 3.48"}}], "denser_layers": "The search stopped once further copies bound over 3.5 eV more weakly than a lone one on PET-MAD. Beyond 7 in the cell further copies bind over 3.5 eV more weakly than a lone one in rev-vdW-DF2, so those rows are forced packings. A real layer may saturate well before that.", "whether_the_methods_agree_on_further_copies": {"margin_eV": 0.05, "on_each_member's_sign": {"agree": 9, "disagree": 0}, "on_each_pair's_order": {"agree": 33, "disagree": 1, "too_close_to_tell": 2}}, "run_times": ["a search for a fragment's layers with the learned potential PET-MAD (165 atoms): 3,311 s on 16 vCPUs (Intel Xeon).", "anneals by molecular dynamics, and relaxations with a learned potential, and not DFT, 9 runs (93 to 165 atoms): 69 to 156 s each on one shared H100.", "relaxations with a learned potential, and not DFT, 9 runs (93 to 165 atoms): 1 to 5 s each on one shared H100.", "rev-vdW-DF2 relaxation of a slab in our DFT code, 35 runs (84 to 165 atoms): 71 to 990 s each on 16 vCPUs (AMD EPYC, Intel Xeon).", "rev-vdW-DF2 single point on a slab in our DFT code, with a search for lower electronic states, 11 runs (84 to 165 atoms): 73 to 1,956 s each on 16 vCPUs (AMD EPYC, Intel Xeon).", "r²SCAN+rVV10 single point on a slab in our DFT code, with a search for lower electronic states, 10 runs (84 to 165 atoms): 220 to 769 s each on 16 vCPUs (AMD EPYC, Intel Xeon).", "optB88-vdW single point on a slab in our DFT code, with a search for lower electronic states, 10 runs (84 to 165 atoms): 70 to 273 s each on 16 vCPUs (AMD EPYC, Intel Xeon).", "RPBE single point on a slab in our DFT code, with a search for lower electronic states, 10 runs (84 to 165 atoms): 67 to 193 s each on 16 vCPUs (AMD EPYC, Intel Xeon)."]}